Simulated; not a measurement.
{"film": "amorphous InGaZnO₄ of low density (5.53 g/cm³)", "defect": "an oxygen vacancy", "method": "Plane-wave PAW DFT in VASP 6.6.1, with the potentials In_d, Ga_d_GW, Zn, O and H, at 450 eV, in a periodic amorphous cell of about 72 metal atoms, made self-consistent at the one k-point (¼, ¼, ¼). Each run begins with a rough one in PBEsol, which in a charged cell gives a BRMIX warning, as it starts from neutral atoms. Every run is a single point at a structure that r²SCAN relaxed in our DFT code, in a cell that a learned potential had quenched. A defect's structure is a minimum from a search about one site. It needn't be the lowest there, nor its charge the stable one. The cell has one defect for about 100 O, and a uniform background cancels any charge. Its O are matched to the perfect film's by the least movement, which also names any vacant site, and a distance from the defect is from the nearest of that site and its H. r²SCAN and LAK are meta-GGAs, and HSE06 is a screened hybrid. A shift is a core electron's binding energy, as XPS sees it, less its element's mean in the perfect cell. An initial-state shift has no hole, and is that of the depth of r²SCAN's 1s level, for the metals too. A shift with the hole comes from the cost in total energy of taking an electron from one atom's O 1s, In 3d, Ga 2p or Zn 2p shell and out of the cell, while the valence electrons relax, without spin, and the atoms and the other core electrons are held. That cost less the 1s level's depth is set against its mean over eight O, or two atoms of that metal, drawn at random from the perfect cell, and the difference is added to the initial-state shift. A defect's cell is aligned with the perfect one on the levels of the half of the atoms that lie furthest from the defect. The atoms described are any hydroxyl's O, the nearest metal to any H on metal and, where electrons are trapped, the nearby metal or pair of metals whose spheres gain most s electrons in r²SCAN. Beside an H, those must also match the metals that hold the electrons in our DFT code. If that leaves no O or no metal, the most changed one is added, which is that within 4 Å whose 1s level the defect moves most, up or down. In, Ga and Zn count as bonded to O within 2.65, 2.35 and 2.5 Å, and to H within 2.45, 2.2 and 2.25, and H to O within 1.3.", "film's_making": "The film is modelled by 8 cubic, periodic and stoichiometric cells of 168 atoms, with no surface and no hydrogen of their own. A learned potential cooled each from a melt, at 10 K/ps from 1,900 to 700 K, in a swollen box that it then released, which left it less dense, with wider voids. r²SCAN relaxed the cells to zero pressure, though a cube keeps a shear stress of about 1 GPa, and aged them: it put a vacancy (neutral, and +2) or a proton at each O, or a hydride beside each metal atom, relaxed, undid that and relaxed again, and kept any form that was over 0.04 eV lower with no O–O or metal–metal bond. A wider search can still find lower ones. A sputtered or ALD film isn't made so, and its structure may differ.", "known_errors": "An initial-state shift can have the wrong sign beside a defect: in our first 450 or so defects, r²SCAN's hole added 0.4 to 1.0 eV at a hydroxyl, and took 0.3 to 1.0 eV from a metal with trapped electrons, 0.2 ± 0.1 from a hydride's metal and 0.1 ± 0.2 from an O beside a vacancy. Beside a charged defect that was alone, with no free carriers, the shifts would be roughly 0.2 eV higher for each positive charge and lower for each negative one, which can be 100% of them, and that isn't added. The few drawn atoms leave the zero of the shifts with a hole unsure by about 0.04 eV, or 8% of a shift of 0.5 eV. In five defects' cells, a cutoff of 600 eV or four k-points moved r²SCAN's shifts by at most 0.01 eV, or 2% of their mean size. Between gases, such shifts were within about 5% of those of PySCF with all electrons, though each metal had only two or three gases. No larger cell was tried, and no second code has repeated a film.", "lab_check": "Against hydroxyls' measured O 1s shifts in eight crystalline hydroxides and oxyhydroxides, r²SCAN's were 14% (0.16 eV) off on average, mostly too small, which passes our bar of 25%. LAK's and HSE06's were 12% off. In amorphous InGaZnO₄, ZnGa₂O₄ and ZnAl₂O₄, seven separations of O 1s from a metal's line, less the same in that metal's own oxide, were 92% (0.23 eV) off in r²SCAN, which misses that bar, though the sources themselves scatter by 0.1 to 0.3 eV. The shifts of metal–metal bonds in GaSe and InSe had the right sign and were 33% too small, but are too few for a test. No shift at a vacancy or a hydride was checked.", "series": "XPS shifts: oxygen vacancies in amorphous InGaZnO₄ of low density (5.53 g/cm³)", "cell": {"name": "cell 1, site 158", "atoms_with_no_defect": "In24 Ga24 Zn24 O96", "side_Å": 13.11, "film's_density_g/cm³": 5.53}, "charge": "+2", "metals_about_the_vacant_site_in_the_perfect_film": "In2Ga", "atoms_within_4_Å_of_the_defect_or_described_below,_by_their_numbers_in_this_cell,_xyz_in_Å": "the vacant site: 0.00 0.00 0.00; In 17: 0.84 -0.48 -2.27; O 138: 0.35 -2.45 0.72; O 100: 1.91 1.11 -1.39; O 125: -1.12 0.29 -2.44; O 136: -2.46 -1.60 0.22; Ga 38: -0.63 -1.94 2.18; In 23: 2.50 1.54 0.62; Zn 55: 2.24 -2.05 0.71; O 132: -1.69 -0.50 2.61; O 149: 1.54 1.39 2.49; O 83: 2.42 -1.74 -1.34; In 11: -2.94 -0.44 -1.51; O 124: 3.29 -0.40 0.74; O 153: 0.09 -2.59 -2.34; O 122: 1.23 3.36 0.78; O 109: 0.99 -1.71 3.28", "atoms": [{"line": "O 1s of atom 109", "is": "the most changed O within 4 Å", "neighbours_(and_how_many_O_each_metal_has)": "Ga at 1.89 Å (4 O), Ga at 1.90 Å (4 O), Ga at 1.97 Å (4 O)", "from_the_defect_Å": 3.83, "in_the_perfect_film": "Ga at 1.84 Å (4 O), Ga at 1.86 Å (4 O), Zn at 2.22 Å (5 O)", "moved_from_there_Å": 0.52, "initial-state_shift_in_r²SCAN_eV": 0.36, "of_which_the_change_from_the_perfect_film_eV": 0.74, "shift_with_the_hole_eV": {"r²SCAN": 0.63, "LAK": 0.66, "HSE06": 0.64}}, {"line": "In 3d of atom 23", "is": "the most changed metal within 4 Å", "neighbours": "O at 2.10, 2.12, 2.14, 2.22, 2.36 and 2.46 Å; nearest metal Zn at 3.07 Å", "from_the_defect_Å": 3.0, "in_the_perfect_film": "O at 2.08, 2.09, 2.13, 2.14 and 2.17 Å; nearest metal Zn at 3.08 Å", "moved_from_there_Å": 0.97, "initial-state_shift_in_r²SCAN_eV": 0.16, "of_which_the_change_from_the_perfect_film_eV": 0.42, "shift_with_the_hole_eV": {"r²SCAN": 0.16, "LAK": 0.17, "HSE06": 0.14}}], "other_atoms_within_4_Å": {"columns": "the atom (and its neighbours), its distance from the defect in Å, its initial-state shift in r²SCAN, and the change in that from the perfect film, in eV", "rows": ["In 17 (5 O, was 6 O) 2.47 0.23 0.21", "O 138 (GaZn2, was GaZn3) 2.57 -0.39 -0.54", "O 100 (In3, was In3Zn) 2.61 -0.21 -0.15", "O 125 (In3) 2.70 -0.14 0.12", "O 136 (In3, was In3Ga) 2.94 -0.58 -0.67", "Ga 38 (4 O) 2.99 0.12 0.20", "Zn 55 (4 O, was 5 O) 3.12 -0.47 -0.02", "O 132 (InGa2) 3.15 -0.04 -0.13", "O 149 (InGaZn) 3.24 -0.26 0.07", "O 83 (InGaZn2) 3.27 -0.16 0.21", "In 11 (6 O) 3.34 -0.26 -0.18", "O 124 (In2Zn2) 3.40 -0.16 0.21", "O 153 (InGa2, was InGa2Zn) 3.49 0.24 -0.12", "O 122 (InGa2Zn) 3.66 0.16 -0.19"]}, "initial-state_shifts_in_r²SCAN_of_the_cell's_95_O": {"mean_change_from_the_perfect_film_of_the_11_within_4_Å_eV": -0.04, "greatest_eV": {"here": 1.19, "at_the_same_sites_in_the_perfect_film": 1.17}, "number_over_+0.8_eV": {"here": 1, "at_the_same_sites_in_the_perfect_film": 2}}, "rough_addition_to_the_shifts_beside_the_defect_if_it_were_alone,_with_no_background_or_free_carriers,_as_a_point_charge_in_the_film's_calculated_static_permittivity_eV": 0.46, "mean_seconds_for_one_hole_on_16_vCPUs,_with_the_last_two_starting_from_r²SCAN's_orbitals": {"the start in PBEsol": 236, "r²SCAN": 386, "LAK": 502, "HSE06": 2672}, "run_times": ["r²SCAN ground state, with core levels and field gradients, in VASP, 2 runs (167 to 168 atoms): 768 to 1,008 s each on 16 vCPUs (AMD EPYC).", "single points with a core hole in r²SCAN, then LAK, then HSE06, in VASP, 2 runs (167 atoms): 3,393 to 4,202 s each on 16 vCPUs (AMD EPYC).", "LAK ground state, with core levels and field gradients, in VASP (167 atoms): 1,048 s on 16 vCPUs (Intel Xeon).", "HSE06 ground state, with core levels and field gradients, in VASP (167 atoms): 3,672 s on 16 vCPUs (AMD EPYC)."]}